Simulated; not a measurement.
{"formula": "K4Ce3DyS8", "space_group": "R-3m", "property": "band gap", "method": {"name": "HSE06, without phonons or spin–orbit coupling", "program": "our DFT code", "known_error": "We have no test on such magnets, and in our tests on 44 magnetic insulators of 3d metals HSE06 missed the measured gap by 0.7 eV on average."}, "notes": ["Whether the gap is direct is left open, since the calculated cell is nearly 4 copies of a smaller one, whose bands it folds together.", "Real 4f levels can lie within the gap, and absorb light below it.", "The remaining notes are on the crystal's structure and ground state.", "Dy is calculated as trivalent, with its 4f electrons held in the core, so their moment and levels are left out. Its PAW file is pslibrary's, regenerated with an added f projector that was set by agreement with VASP.", "r²SCAN leaves the 4f electron of trivalent Ce at the Fermi level, which can make an insulator a metal. A partly filled 4f shell has several states in r²SCAN, and a calculation can end in one that is up to 0.1 eV per atom above the lowest.", "r²SCAN+rVV10 can choose the wrong magnetic order, or give one to a crystal that really has none."], "caution": "The crystal's structure or ground state is in some doubt; see the notes after the results.", "structure": {"cell": {"a": 8.338, "c": 21.783}, "sites": [["K", "3a", 0, 0, 0], ["K", "9e", 0.5, 0, 0], ["Ce", "9d", 0.5, 0, 0.5], ["Dy", "3b", 0, 0, 0.5], ["S", "6c", 0, 0, 0.2372], ["S", "18h", 0.162, 0.838, 0.5691]], "relaxed_in": "r²SCAN+rVV10", "starting_structure": "a calculated one from the Alexandria database"}, "values": {"band_gap_eV": 2.87, "gap_type": null, "least_direct_gap_eV": null}, "ground_state": {"method": "r²SCAN+rVV10", "program": "our DFT code", "energy_above_hull_meV_per_atom": 5, "band_gap_eV": 0.72, "magnetic_order_without_the_4f_moments_of_Dy": "ferromagnetic", "kind_of_order_is_decided_in_this_method": false}, "notes_on_the_results": {"notes": ["The remaining notes are on the crystal's structure and ground state.", "The magnetic order is undecided, since the lowest states are too close to rank with confidence.", "The gap depends on the order: in r²SCAN+rVV10 and on the same k-points, another state, with opposed spins and no net moment, has a gap that is 0.05 eV wider."]}, "run_times": {"this_property": ["Our DFT code, HSE06 single point with band energies (16 atoms, 16 k-points, bands at 2 k-points, spin-polarised): 3.8 min on 16 vCPUs (Intel Xeon)."]}}